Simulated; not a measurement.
{"formula": "CoRh5Ga4", "space_group": "P4/mmm", "property": "orbital make-up of the electronic states", "method": {"name": "r²SCAN, with Löwdin's projections of the states", "program": "our DFT code", "known_error": "In our tests on 61 crystals, our DFT code and VASP agreed within 0.05 eV on a centre and 1 point on a share nine times in ten, but another choice of orbitals often changes a share by 10 to 60% of itself, and typically moves a centre by 0.1 eV, or by 0.3 for an early metal's d and 0.7 for a metal's p."}, "notes": ["Our DFT code projects the states on free atoms' orbitals, made orthogonal by Löwdin's method, and our own script averages over energy, so counts and shares are approximate.", "A shell's centre is the mean energy of the middle 80% of its filled states, over all its element's atoms, and its marks are the means around their 10% and 90% points. Its count includes its share of the bonds, so a formally empty shell has one too.", "Energies are from the Fermi level, and states are counted down to −12 eV, or −17 for Ga 4s and Ga 4p. A shell may have gaps between its marks, so its centre is a mean and needn't be a level. Weight in a distant band can pull a mark far out, and the centre too.", "Densities of states are of both spins, and are converged to about 5%, except beside narrow peaks and in dips. Those at the Fermi level are averaged over about 0.1 eV, so beside a steep edge they take in its tail.", "The rest of the states lies in shells that aren't named, such as most elements' outer s, or in no orbital, as between the atoms. Most metals' empty p shells aren't projected on, so their neighbours' counts and shares take in part of that weight.", "The remaining notes are on the crystal's structure and ground state.", "r²SCAN puts the magnetic metals Cr, Fe and Co too low in energy beside many of their compounds, so one that has been made can seem unstable, most of all where that element is among its competing phases.", "r²SCAN can give a metal moments that are too large, or that the real one lacks, and can choose the wrong order."], "caution": "The crystal's structure or ground state is in some doubt; see the notes after the results.", "structure": {"cell": {"a": 2.998, "c": 14.923}, "sites": [["Co", "1a", 0, 0, 0], ["Rh", "1d", 0.5, 0.5, 0.5], ["Rh", "2h", 0.5, 0.5, 0.101], ["Rh", "2h", 0.5, 0.5, 0.3005], ["Ga", "2g", 0, 0, 0.1947], ["Ga", "2g", 0, 0, 0.3987]], "relaxed_in": "r²SCAN", "starting_structure": "a calculated one from the Alexandria database"}, "values": {"filled_shells": {"Co 3d": {"electrons_per_atom": 7.5, "centre_eV": -2.9, "lower_mark_eV": -4.9, "upper_mark_eV": -0.6}, "Rh 4d": {"electrons_per_atom": 8.4, "centre_eV": -3.04, "lower_mark_eV": -5.5, "upper_mark_eV": -1.3}, "Ga 4s": {"electrons_per_atom": 1.0, "centre_eV": -8.12, "lower_mark_eV": -10.2, "upper_mark_eV": -4.6}, "Ga 4p": {"electrons_per_atom": 2.1, "centre_eV": -4.74, "lower_mark_eV": -8.6, "upper_mark_eV": -1.7}}, "states_at_the_fermi_level_per_eV_per_atom": 0.23, "mean_states_per_eV_per_atom_in_ranges_from_the_fermi_level": {"−1.5 to 0 eV": 0.54, "−0.3 to 0 eV": 0.24, "0 to 0.3 eV": 0.27, "0 to 1.5 eV": 0.54}, "shares_at_the_fermi_level_percent": {"Rh 4d": 56, "Co 3d": 17, "Ga 4p": 15, "Ga 4s": 6, "the rest": 6}, "states_at_the_fermi_level_per_eV_per_atom_of_its_element": {"Co 3d": 0.4, "Rh 4d": 0.26, "Ga 4s": 0.037, "Ga 4p": 0.085}}, "ground_state": {"method": "r²SCAN", "program": "our DFT code", "energy_above_hull_meV_per_atom": 35, "magnetic_order": "antiferromagnetic", "kind_of_order_is_decided_in_this_method": false}, "notes_on_the_results": {"notes": ["Within 1.5 eV of the Fermi level the density of states, per eV and atom and averaged over about 0.1 eV, is highest (0.84) at the lower end of that range. Within 1.5 eV of the Fermi level it is lowest (0.23) at −0.05 eV.", "The remaining notes are on the crystal's structure and ground state.", "The magnetic order is undecided, since the lowest states are too close to rank with confidence."]}, "run_times": {"this_property": ["Our DFT code, r²SCAN single point with density of states (20 atoms, 243 k-points, 1,280-point k-mesh for the density of states, spin-polarised): 52 s on 16 vCPUs (AMD EPYC)."]}}